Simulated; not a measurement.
{"formula": "Rb2CaBe2Se4", "space_group": "C2/m", "property": "band gap", "method": {"name": "HSE06, without phonons or spin–orbit coupling, but for the values that name the coupling", "program": "dft", "known_error": "In our tests on 150 semiconductors to which it gave 1 to 4 eV, HSE06 missed the measured gap by 0.3 eV on average, and was up to about 1 eV too narrow in ionic ones."}, "notes": ["Coordinates of k are in the reciprocal axes of the conventional cell."], "values": {"band_gap_eV": 3.31, "gap_type": "indirect", "valence_top_at": "zone-boundary point k = (1, 0, −0.5)", "conduction_bottom_at": "Γ", "least_direct_gap_eV": 3.37, "least_direct_gap_at": "Γ", "band_gap_with_spin_orbit_eV": 3.29}, "structure": {"cell": {"a": 15.325, "b": 3.958, "c": 8.004, "beta": 110.07}, "sites": [["Rb", "4i", 0.1291, 0, 0.5362], ["Ca", "2a", 0, 0, 0], ["Be", "4i", 0.3256, 0, 0.0322], ["Se", "4i", 0.2076, 0, 0.1472], ["Se", "4i", 0.4655, 0, 0.2285]], "relaxed_in": "r²SCAN+rVV10", "starting_structure": "a calculated one from the Alexandria database"}, "ground_state": {"method": "r²SCAN+rVV10", "program": "dft", "energy_above_hull_meV_per_atom": 35, "band_gap_eV": 2.83, "magnetic_order": "none"}, "notes_on_the_results": {"notes": ["The gap with spin–orbit coupling is HSE06's, less the 0.02 eV that the coupling takes from the gap in r²SCAN on this structure."]}, "run_times": {"this_property": ["HSE06 single point with band energies (9 atoms, 48 k-points, bands at 5 k-points): 23 s on 16 vCPUs (Intel Xeon).", "r²SCAN single point, 2 runs (9 atoms): 22 s (200 k-points) and 23 s (48 k-points) on 4 vCPUs (Intel Xeon).", "r²SCAN single point with band energies, 2 runs (9 atoms, 48 k-points): 16 s (bands at 36 k-points) and 31 s (bands at 99 k-points) on 4 vCPUs (Intel Xeon).", "r²SCAN+SOC single point with band energies (9 atoms, 48 k-points, with a search for the band edges over many further k-points): 19 s on 16 vCPUs (Intel Xeon).", "Together these used 17 vCPU-minutes.", "Of these, the runs added for a study of the band edges with spin–orbit coupling (methods run: r²SCAN, r²SCAN+SOC) used 11 vCPU-minutes.", "A calculation may also rest on runs that weren't added for it."]}}